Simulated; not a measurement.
{"formula": "MgFe2(PO4)2", "space_group": "P1", "property": "vacancy", "of": {"defect": "Mg vacancy", "charge": 0}, "method": {"name": "r²SCAN+U (U = 2.5 eV on Fe) supercell, relaxed in a fixed cell", "program": "dft", "known_error": ""}, "notes": ["It is in an antiferromagnetic supercell of 104 atoms that repeats every 10.3 Å.", "In the compound the chemical potential of Mg is at most its element's, and wherever it is lower, the vacancy costs less by as much.", "Only the neutral defect was calculated, though in a crystal with a gap a charged one may cost less.", "The remaining notes are on the crystal's structure and ground state.", "In our tests on oxides, the gap in r²SCAN with a U missed measured ones by 0.5 eV on average, and was about as often too wide as too narrow.", "r²SCAN+U can choose the wrong magnetic order, or give one to a crystal that really has none."], "caution": "Some of these results are doubtful; see the notes after them.", "structure": {"cell": {"a": 4.986, "b": 5.132, "c": 6.54, "alpha": 74.91, "beta": 87.43, "gamma": 67.2}, "sites": [["Mg", "1a", 0, 0, 0], ["Fe", "1a", 0.2293, 0.2887, 0.3586], ["Fe", "1a", 0.6544, 0.7954, 0.747], ["P", "1a", 0.3198, 0.4079, 0.8433], ["P", "1a", 0.5993, 0.6791, 0.2756], ["O", "1a", 0.1148, 0.7362, 0.7689], ["O", "1a", 0.1995, 0.2625, 0.0402], ["O", "1a", 0.3011, 0.6762, 0.2246], ["O", "1a", 0.333, 0.2319, 0.6812], ["O", "1a", 0.5612, 0.8789, 0.4261], ["O", "1a", 0.6327, 0.3889, 0.8812], ["O", "1a", 0.7178, 0.8057, 0.0682], ["O", "1a", 0.8104, 0.3692, 0.3843]], "relaxed_in": "r²SCAN+U (U = 2.5 eV on Fe)", "starting_structure": "a calculated one from the Materials Project"}, "values": {"formation_energy_with_its_atom_put_in_its_element_eV": 5.51, "element_as": "hcp Mg (space group P6_3/mmc)", "change_of_net_moment_muB": 0.0}, "ground_state": {"method": "r²SCAN+U", "program": "dft", "energy_above_hull_meV_per_atom": 37, "magnetic_order": "antiferromagnetic"}, "notes_on_the_results": {"notes": ["Those differ slightly, which adds to the error of any difference between the runs, and can by itself fail a check.", "Relaxing moves the nearest atoms: 5 O by between 0.04 Å inwards and 0.29 Å outwards.", "The crystal's gap in r²SCAN+U is 2.68 eV, and the vacancy leaves 8.0 empty states in it, about 1.1 eV above the valence band (from 0.9 to 1.3 eV in this cell), and 2.0 empty states in it, about 1.8 eV above the valence band. Its filled levels lie up to about 0.2 eV above the valence band.", "If Mg's charge in the crystal is +2, as was assumed, its vacancy leaves two holes. A U can hold them on single atoms, so relaxations were started with them on chosen atoms, and with none chosen. In the lowest, they go mainly to 1 Fe at 3.5 Å and 1 Fe at 3.6 Å from the empty site. The moment within those atoms' spheres is 3.9 μB, against 3.4 in the crystal. Of the three starts, two ended in that state. The start on 1 Fe at 3.1 Å and 1 Fe at 4.4 Å ended with them on 1 Fe at 3.1 Å and 1 Fe at 3.5 Å, 0.16 eV higher, and with a net moment of 2.0 μB in the cell against the lowest's 0.0. No start put a lone hole on a single anion. Other placements may be lower.", "A learned potential (PET-OMat) gave DFT its first guess, and found no other low minimum by pushing the atoms around this vacancy. Two further starting structures for DFT had a new bond between two of the vacancy's anions. Those gave no clearly lower form."]}, "run_times": {"this_property": ["The learned potential PET-OMat, relaxations of a supercell with a vacancy (103 atoms, 1 defect position): 1.8 min on 16 vCPUs (AMD EPYC).", "r²SCAN+U relaxation in a fixed cell, with its SCF unconverged (103 atoms, 8 k-points, spin-polarised): 22 min on 16 vCPUs (Intel Xeon).", "r²SCAN+U relaxation in a fixed cell (103 atoms, 8 k-points, spin-polarised, 13 steps): 2.6 h on 32 vCPUs (Intel Xeon).", "r²SCAN+U relaxation in a fixed cell, 9 runs (8 k-points, spin-polarised): from 4.5 min (103 atoms, 9 steps) to 20 min (103 atoms, 13 steps) on 16 vCPUs, summing to 80 min.", "r²SCAN+U single point, 3 runs (spin-polarised): from 20 s (26 atoms, 72 k-points) to 4.9 min (103 atoms, 18 k-points) on 16 vCPUs, summing to 5.6 min.", "Together these used 114 vCPU-hours.", "Its runs, timed or not, include those on the perfect crystal, but not any shared ones behind its element's energy."]}}